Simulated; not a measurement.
{"formula": "MgNi2Fe3Sb(PO4)6", "space_group": "P1", "property": "band gap", "method": {"name": "HSE06, without phonons or spin–orbit coupling, but for the values that name the coupling", "program": "dft", "known_error": "In our tests on 44 magnetic insulators of 3d metals, HSE06 missed the measured gap, mostly an edge of absorption, by 0.7 eV on average, and was usually too wide."}, "notes": ["That is with the moments along c, and is only an estimate, since a magnet's band edges may be other states in the two methods.", "Coordinates of k are in the reciprocal axes of the conventional cell.", "The remaining notes are on the crystal's structure and ground state.", "r²SCAN+U can choose the wrong magnetic order, or give one to a crystal that really has none."], "caution": "The crystal's structure or ground state is in some doubt; see the notes after the results.", "structure": {"cell": {"a": 8.362, "b": 8.495, "c": 8.536, "alpha": 61.89, "beta": 61.95, "gamma": 62.15}, "sites": [["Mg", "1a", -0.0002, -0.0014, 0.0019], ["Ni", "1a", 0.2689, 0.8608, 0.6383], ["Ni", "1a", 0.7464, 0.3703, 0.1421], ["Fe", "1a", 0.4093, 0.0125, 0.7813], ["Fe", "1a", 0.5955, 0.2231, 0.9894], ["Fe", "1a", 0.9019, 0.4961, 0.2855], ["Sb", "1a", 0.1113, 0.7118, 0.5035], ["P", "1a", 0.0004, 0.313, 0.6865], ["P", "1a", 0.1881, 0.1062, 0.1868], ["P", "1a", 0.2979, 0.5992, 0.0984], ["P", "1a", 0.5094, 0.4085, 0.5813], ["P", "1a", 0.715, 0.8998, 0.3906], ["P", "1a", 0.8152, 0.8061, 0.8976], ["O", "1a", 0.0149, 0.7868, 0.7289], ["O", "1a", 0.0692, 0.4701, 0.6545], ["O", "1a", 0.1519, 0.1134, 0.7088], ["O", "1a", 0.1605, 0.5016, 0.1517], ["O", "1a", 0.1819, 0.9458, 0.3874], ["O", "1a", 0.1927, 0.0367, 0.049], ["O", "1a", 0.2374, 0.6754, 0.2608], ["O", "1a", 0.27, 0.7747, 0.9218], ["O", "1a", 0.3472, 0.6142, 0.5654], ["O", "1a", 0.3638, 0.1502, 0.1323], ["O", "1a", 0.4286, 0.2671, 0.6143], ["O", "1a", 0.503, 0.4703, 0.0732], ["O", "1a", 0.516, 0.9174, 0.5341], ["O", "1a", 0.5736, 0.38, 0.7315], ["O", "1a", 0.6481, 0.865, 0.8393], ["O", "1a", 0.6577, 0.4378, 0.3821], ["O", "1a", 0.7357, 0.0841, 0.2262], ["O", "1a", 0.7887, 0.7436, 0.3117], ["O", "1a", 0.8157, 0.9518, 0.9533], ["O", "1a", 0.834, 0.6087, 0.0444], ["O", "1a", 0.8558, 0.2886, 0.8882], ["O", "1a", 0.8565, 0.8539, 0.4891], ["O", "1a", 0.933, 0.3628, 0.5307], ["O", "1a", 0.9947, 0.2618, 0.2176]], "relaxed_in": "r²SCAN+U (U = 2.4 eV on Ni and 2.5 eV on Fe)", "starting_structure": "a calculated one from the Materials Project"}, "values": {"band_gap_eV": 1.67, "gap_type": "direct", "valence_top_at": "zone-boundary point k = (0.5, 0.5, 0.5)", "conduction_bottom_at": "zone-boundary point k = (0.5, 0.5, 0.5)", "least_direct_gap_eV": 1.67, "band_gap_with_spin_orbit_eV": 1.66, "sizes_of_the_largest_moments_within_atomic_spheres_μB": {"Fe": 4.05, "Ni": 1.76}}, "ground_state": {"method": "r²SCAN+U", "program": "dft", "energy_above_hull_meV_per_atom": 76, "band_gap_eV": 1.1, "band_gap_with_spin_orbit_eV": 1.09, "magnetic_order": "ferrimagnetic", "kind_of_order_is_decided_in_this_method": false}, "notes_on_the_results": {"notes": ["Both edges belong to the minority spin.", "The valence bands are as high at the zone-boundary point k = (0, 0, 0.5), to within 0.01 eV.", "The gap with spin–orbit coupling is HSE06's, less the 0.01 eV that the coupling takes from the gap in r²SCAN+U on this structure.", "The remaining notes are on the crystal's structure and ground state.", "The magnetic order is undecided, since the lowest states are too close to rank with confidence."]}, "run_times": {"this_property": ["HSE06 single point with band energies (37 atoms, 3×3×3 k-mesh, bands at 7 k-points, spin-polarised): 2.1 min on 32 vCPUs (AMD EPYC)."]}}